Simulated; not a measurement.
{"step": "Ni(tmeda)Cl2* → Ni(CH3N(CH3)CH2CHN(CH3)CH3)Cl2* + H*", "covered_by": "CH3*, 12 in the cell, or 7.3 a nm²", "abbreviations": {"tmeda": "tetramethylethylenediamine, C6H16N2"}, "face": "NiAl(110)", "about": "Part of a network of reactions for the thermal atomic layer deposition of NiAl on itself. The slab was cut from the crystal at rev-vdW-DF2's lattice (a = 2.881 Å), and is 6.2 Å thick, with its lowest 50% of atoms held and Al and Ni outermost. In rev-vdW-DF2 it had the lowest surface energy of 8 endings of 5 low-index faces that aren't polar, each in its smallest cell, at chemical potentials midway between those of the film's equilibria with its two neighbouring solids. In rev-vdW-DF2's tests of this slab with Cl, CO and an adatom, a finer k-mesh than the energies' moved an energy of adsorption by up to 0.02 eV (1.2%), a wider cell (where the site was the same) by 0.01 eV (1.1%), and more held layers by 0.04 eV (2.9%), where the percentages are of those energies' mean size.", "method": "Plane-wave PAW DFT in our DFT code. rev-vdW-DF2 made the structures and vibrations, from starts that learned potentials proposed, and r²SCAN+rVV10, optB88-vdW and RPBE are single points on those structures. optB88-vdW is close kin to rev-vdW-DF2, so their agreement shows little. RPBE has no dispersion, so it binds large fragments too weakly, to the slab and to each other. A star marks what is adsorbed. Energies are electronic, with no zero-point energy unless they say so. PET-MAD ran with D3 dispersion. The slab is Al56Ni56, with its lowest 56 atoms held, in a cell of 1.64 nm² by 27.5 Å, with a dipole correction. Its k-mesh is 2×2 shifted for structures and 3×3 for energies, which are extrapolated from a Gaussian smearing of 0.2 eV. Each energy had a search for lower electronic states. rev-vdW-DF2's also tested for a magnet, and the other methods have spin only where it found one. In a bond or a structure the slab's atoms are marked (s) and the layer's (l), and z is from the slab's highest atom under the layer alone. Atoms count as bonded within 1.22 times the sum of their covalent radii plus 0.1 Å, and hollows of different stacking aren't told apart. Wavenumbers are with the slab held still, so by the reduced mass the stretch of a bond to one of its atoms is too low, by up to about half where that atom is much the lighter. The layer is held still too, so the stretch of a heavy atom's bond to one of its light atoms can be several times too low. The layer's copies are spectators, and whatever the equation names is added to them. Every structure has that same count, which stay whole on the slab but are arranged anew, and its energy is taken against the layer alone, as its own search arranged it, which needn't be the lowest way. What is added can squeeze the spectators into the rest of a small cell, which can cost more than on a wide face at this coverage. Only a metal atom that is added, bare or in a complex, may bond to spectators, and not if one of its ligands is their like. Any other bond to one counts as another species, and so as another step. Whether such a layer would form, or last at a process's temperature, isn't tested here. Each reactant and product is at its lowest found, in a cell of its own with the whole layer. But Ni(tmeda)Cl2* was sought by landing the free molecule, so a lower form may lie behind a barrier. A path may pass through such a form, and the values still count from the given one.", "the_layer_alone_in_rev-vdW-DF2": {"copies_by_their_bonds": {"C to 1 Al": 7, "C to 1 Al and 2 Ni": 5}}, "search": "The learned potential PET-MAD began 18 scans and 40 guesses with the bonds half made, tried tops in 64 further arrangements of the spectators, and refined the lowest. DFT tried 2 of its lowest paths, and a lower one may exist. Moves between sites, of the spectators too, are taken to be faster than the step.", "known_errors": ["Against 15 barriers of small molecules on Ru, Rh, Ir and NiAl, derived from measurements (three are those of functionals that match molecular beams, one of them RPBE), the mean absolute error was 0.41 eV (46% of the mean size) in rev-vdW-DF2, 0.50 (55%) in r²SCAN+rVV10, 0.35 (39%) in optB88-vdW and 0.16 (18%) in RPBE. On average rev-vdW-DF2 put the 7 from the gas 0.56 eV (77%) too low, the 5 splittings on the surface 0.29 eV (31%) too low and the 3 recombinations 0.28 eV (22%) too high. In rev-vdW-DF2, 29 differences between them of over 0.2 eV (0.87 on average) were 58% off, and 86% had the right sign. So rev-vdW-DF2 missed our pass mark (0.2 eV and 25%, with differences under 50% off and 85% right in sign). RPBE met it. Trends between faces are barely tested. No measured case had a halogen, a precursor or a large ligand, or was on Mo or a silicide.", "In all 26 whole reactions that were checked against tabulated enthalpies (of metal halides, carbonyls and RuO₄), all four methods put the way from the gaseous precursor to the film too far uphill, by a mean 1.6 to 1.9 eV a molecule (47% to 57% of the mean size). Their spread doesn't show this error, and how it's shared among the steps is unknown.", "That check is of clean faces. Among spectators only two values were checked, water's binding among O on Ru and CO's barrier to burning among O on Rh (with 0.44 of a layer, against the measured 0.5), and the mean absolute error was 0.18 eV (20% of the mean size) in rev-vdW-DF2, 0.33 (37%) in r²SCAN+rVV10, 0.18 (21%) in optB88-vdW and 0.27 (30%) in RPBE. These are too few for a pass.", "A lower arrangement may exist. A fragment that is no step's reactant has seldom had such a start.", "Of 161 random states and tops on covered faces, a search twice as long from another seed found one lower by over 0.1 eV for 29 (18%), by 1.12 eV at most, and only a higher one for 25. It found one for 1 of the 2 that had none.", "In 14 random cases with no spin in the narrower cells, VASP's r²SCAN+rVV10 gave the saddles' heights over their two ends within 0.008 eV of this program's on average (1.0% of their mean size), and 0.04 eV at worst."], "outcome": "The top is a saddle that was converged on DFT's forces, with a negative curvature along its mode. DFT relaxations from its two sides gave the structures before and after it. Those could stop at 0.05 eV/Å, so either may be a shelf and no true minimum.", "top_above_the_reactants_eV": {"covered": {"rev-vdW-DF2": 2.87, "r²SCAN+rVV10": 3.22, "optB88-vdW": 2.93, "RPBE": 2.83, "range": "0.39 eV, 13% of their mean size (0.35 eV without RPBE)"}, "clean": {"rev-vdW-DF2": 2.16, "r²SCAN+rVV10": 2.26, "optB88-vdW": 2.28, "RPBE": 2.63}}, "top_above_the_free_molecule_eV": {"covered": {"rev-vdW-DF2": 1.75, "r²SCAN+rVV10": 2.24, "optB88-vdW": 1.64, "RPBE": 3.78, "range": "2.14 eV, 91% of their mean size (0.60 eV without RPBE)", "signs": "agree"}, "clean": {"rev-vdW-DF2": 0.55, "r²SCAN+rVV10": 0.82, "optB88-vdW": 0.51, "RPBE": 2.55}}, "rise_of_the_top_from_the_clean_face_eV": {"rev-vdW-DF2": 1.2, "r²SCAN+rVV10": 1.42, "optB88-vdW": 1.12, "RPBE": 1.23, "range": "0.30 eV, 24% of their mean size (0.30 eV without RPBE)", "signs": "agree"}, "rates": {"about": "By transition-state theory, at kT/h over the highest in free energy of the top and the two sides, with no tunnelling, diffusion or count of equivalent paths. Where two fragments meet, a constant is per site, and is to be multiplied by both coverages. The adsorbate's atoms vibrate harmonically on a rigid slab, with imaginary modes and those under 50 cm⁻¹ raised to that, which understates the entropy of what is loosely bound. They leave out the layer's own vibrations and the entropy of its arrangements. The products apart have no energy here, so no rise to them is counted.", "°C": [200, 300, 400], "forward": {"rev-vdW-DF2_zero_point_change_to_the_top_eV": -0.23, "rev-vdW-DF2_prefactor_over_the_top_at_300_°C_per_s": "1.1e+13", "log10_rate_constant_per_s": {"rev-vdW-DF2": [-15.2, -10.2, -6.7], "r²SCAN+rVV10": [-18.9, -13.2, -9.2], "optB88-vdW": [-15.9, -10.7, -7.1], "RPBE": [-14.8, -9.8, -6.4], "range": [4.1, 3.4, 2.8], "range_without_RPBE": [3.7, 3.0, 2.5]}}, "from_the_gas": {"about": "Of an ideal gas that is trapped at every collision, and then either leaves or takes this step, on 15 sites a nm². It assumes a free way to where the path begins, which may be a ready hole in the layer, so the real chance may be orders of magnitude lower.", "collisions_per_site_and_s_at_10_Pa": [5200.0, 4700.0, 4300.0], "log10_chance_per_collision_if_the_way_in_is_free": {"rev-vdW-DF2": [-20.9, -17.8, -15.6], "r²SCAN+rVV10": [-26.1, -22.1, -19.3], "optB88-vdW": [-19.7, -16.8, -14.7], "RPBE": [-42.5, -35.7, -30.8], "range": [22.8, 18.9, 16.1], "range_without_RPBE": [6.4, 5.3, 4.6]}}}, "in_rev-vdW-DF2": {"apart": {"Ni(tmeda)Cl2*": "Cl to 1 Al (×2)"}, "along_the_path": {"before": {"eV_against_the_top_on_the_structures_mesh": -2.12, "parting_C11–H13_Å": 1.11, "bonded": "it lies clear of the slab"}, "top": {"eV_against_the_top_on_the_structures_mesh": 0.0, "parting_C11–H13_Å": 1.99, "bonded": "H to 1 Ni"}, "after": {"eV_against_the_top_on_the_structures_mesh": -0.43, "parting_C11–H13_Å": 3.15, "bonded": "H to 1 Al and 2 Ni"}}, "at_the_top": {"bonds_to_the_slab_Å": {"H13–Ni(s)": [1.69]}, "own_bonds_Å": {"Ni1–N6": 2.05, "C2–N6": 1.48, "N6–C7": 1.48, "N6–C11": 1.42, "C11–C14": 1.48, "Ni1–N17": 2.01, "C14–N17": 1.5, "N17–C18": 1.49, "N17–C22": 1.48, "Ni1–Cl26": 2.15, "Ni1–Cl27": 2.15}, "bader_charge_e": -0.24, "bader_charges_e": {"Ni1": 0.75, "C2": 0.28, "N6": -0.98, "C7": 0.29, "C11": 0.26, "C14": 0.29, "N17": -0.9, "C18": 0.28, "C22": 0.29, "Cl26": -0.52, "Cl27": -0.5}, "work_function_eV": {"the_layer_alone": 4.2, "with_it": 5.5}, "wavenumbers_cm-1": "719i 22 25 30 49 52 61 87 107 158 186 193 200 209 229 238 244 269 290 296 306 315 362 370 379 416 427 434 468 488 494 591 717 768 811 931 939 980 990 1032 1065 1074 1095 1097 1126 1134 1150 1184 1214 1242 1261 1287 1359 1364 1373 1392 1401 1405 1412 1420 1423 1434 1437 1442 1453 1458 2839 2873 2903 2907 2950 3008 3011 3015 3022 3025 3062 3063 3067 3077 3079", "to_the_nearest_spectators_Å": ["H5–H(l) 2.09", "H16–H(l) 2.11", "H15–H(l) 2.16"], "structure_Å": "Ni1 0.00 0.00 5.44; C2 1.78 -1.40 3.51; H3 1.68 -2.35 4.05; H4 2.55 -0.81 4.01; H5 2.04 -1.56 2.45; N6 0.49 -0.67 3.57; C7 -0.64 -1.57 3.23; H8 -0.61 -2.42 3.91; H9 -1.60 -1.05 3.34; H10 -0.54 -1.89 2.17; C11 0.56 0.55 2.86; H12 1.55 1.00 2.92; H13 0.82 0.66 0.89; C14 -0.60 1.44 3.12; H15 -1.54 0.97 2.80; H16 -0.51 2.40 2.58; N17 -0.70 1.68 4.60; C18 0.19 2.81 4.98; H19 -0.15 3.74 4.48; H20 1.22 2.59 4.68; H21 0.16 2.93 6.07; C22 -2.09 2.02 4.96; H23 -2.15 2.20 6.04; H24 -2.75 1.18 4.71; H25 -2.42 2.92 4.41; Cl26 0.59 -1.88 6.30; Cl27 -0.48 0.75 7.39; Ni(s) -0.30 0.13 -0.26; H(l) 1.45 -3.37 1.58; H(l) -1.98 3.59 1.64; H(l) -3.59 0.76 2.14"}}, "notes": ["Each method takes the free molecule at its own lowest spin, with 0 unpaired electrons in rev-vdW-DF2, but 2 in r²SCAN+rVV10 and 2 in RPBE. On the surface they all began from rev-vdW-DF2's spin, so one that favours another may bind it too weakly, by up to several tenths of an eV.", "In RPBE the reactant lies above the free molecule at this structure, so barriers and rates from that state mean little there."], "run_times": ["a search for a fragment's layers with the learned potential PET-MAD (208 atoms): 7,229 s on 16 vCPUs (AMD EPYC).", "anneals by molecular dynamics, and relaxations with a learned potential, and not DFT (160 atoms): 161 s on one shared H100.", "relaxations with a learned potential, and not DFT (160 atoms): 2 s on one shared H100.", "rev-vdW-DF2 relaxation of a slab in our DFT code, 4 runs (160 atoms): 158 to 343 s each on 16 vCPUs (AMD EPYC, Intel Xeon).", "rev-vdW-DF2 single point on a slab in our DFT code, with a search for lower electronic states, 4 runs (160 to 187 atoms): 44 to 1,758 s each on 16 vCPUs (AMD EPYC, Intel Xeon).", "a search for a fragment's poses with the learned potential PET-MAD (139 atoms): 612 s on 16 vCPUs (AMD EPYC).", "a search for a step's saddles with the learned potential PET-MAD, 2 runs (139 to 187 atoms): 3,476 to 3,961 s each on 16 vCPUs (Intel Xeon).", "a search for a fragment's poses among spectators with the learned potential PET-MAD (187 atoms): 1,229 s on 16 vCPUs (Intel Xeon).", "rev-vdW-DF2 search for a saddle and its ends in our DFT code, with the learned potential PET-MAD choosing the steps (187 atoms): 3,465 s on 16 vCPUs (Intel Xeon).", "r²SCAN+rVV10 single point on a slab in our DFT code, with a search for lower electronic states, 2 runs (160 to 187 atoms): 248 to 491 s each on 16 vCPUs (AMD EPYC, Intel Xeon).", "optB88-vdW single point on a slab in our DFT code, with a search for lower electronic states, 2 runs (160 to 187 atoms): 165 to 221 s each on 16 vCPUs (AMD EPYC, Intel Xeon).", "RPBE single point on a slab in our DFT code, with a search for lower electronic states, 2 runs (160 to 187 atoms): 100 to 130 s each on 16 vCPUs (AMD EPYC, Intel Xeon).", "rev-vdW-DF2 force constants of an adsorbate by finite differences in our DFT code, 5 runs (187 atoms): 900 to 1,926 s each on 16 vCPUs (AMD EPYC, Intel Xeon)."]}